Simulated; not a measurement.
{"formula": "LiHF2", "space_group": "R-3m", "property": "Seebeck coefficient against doping and temperature", "of": {"carriers": "electrons"}, "method": {"name": "Boltzmann equation at a constant relaxation time, on r²SCAN's bands with spin–orbit coupling", "program": "The DFT code and BoltzTraP2 26.3.1", "known_error": "In our only tests with gaps over 1 eV in r²SCAN, on three oxides and TiCoSb, whose gaps reach 2.2 eV, it fell short of all 14 measured coefficients, typically by a third."}, "notes": ["BoltzTraP2 interpolated the bands from 304 k-points that symmetry leaves distinct, and misses further points near the edges by about 1 meV.", "Each mass is that of one parabolic band with as many electrons and the same conductivity or Seebeck coefficient.", "The values without an axis are for grains of all orientations side by side.", "While one sign of carrier conducts, the coefficient depends on how the relaxation time changes with energy, and not on its length. The second set of values has scattering in proportion to the density of states, which in doped crystals missed measurements by more, nearly always falling short, and sometimes had the wrong sign.", "The highest power factor is sought among the dopings of 10¹⁷ to 10²¹ per cm³ that give the coefficient the carriers' own sign, and leave the Fermi level within 0.5 eV of the gap.", "Doping only moves the Fermi level in the static crystal's bands, which is crude at 10²¹ per cm³. Phonon drag and polarons are left out, and whether the crystal can be so doped or so heated isn't calculated.", "The remaining notes are on the crystal's structure and ground state.", "The gap of a halide in r²SCAN is typically 25 to 35% too narrow, by our tests."], "values": {"net_doping_per_cm3": [1e+18, 1e+19, 1e+20, 1e+21], "seebeck_coefficient_microvolt_per_K": {"300 K": [-456, -262, -97, -23], "600 K": [-546, -349, -165, -47], "900 K": [-599, -402, -211, -69]}, "seebeck_coefficient_with_scattering_by_density_of_states_microvolt_per_K": {"300 K": [-406, -216, -68, -12], "600 K": [-498, -302, -125, -25], "900 K": [-550, -353, -167, -38]}, "seebeck_coefficient_by_axis_microvolt_per_K": {"a": {"300 K": [-456, -262, -98, -24], "600 K": [-547, -350, -166, -49], "900 K": [-601, -403, -213, -72]}, "c": {"300 K": [-455, -260, -96, -21], "600 K": [-543, -346, -162, -42], "900 K": [-595, -397, -207, -61]}}, "conductivity_over_relaxation_time_1e18_per_ohm_m_s": {"300 K": [0.037, 0.37, 3.7, 33], "600 K": [0.037, 0.37, 3.6, 33], "900 K": [0.036, 0.36, 3.5, 33]}, "conductivity_over_relaxation_time_by_axis_1e18_per_ohm_m_s": {"a": {"300 K": [0.038, 0.38, 3.8, 35], "600 K": [0.038, 0.38, 3.7, 35], "900 K": [0.037, 0.37, 3.7, 35]}, "c": {"300 K": [0.036, 0.36, 3.5, 29], "600 K": [0.035, 0.35, 3.4, 28], "900 K": [0.033, 0.33, 3.3, 28]}}, "fermi_level_above_the_conduction_band_bottom_eV": {"300 K": [-0.07, -0.01, 0.1, 0.46], "600 K": [-0.2, -0.08, 0.08, 0.45], "900 K": [-0.35, -0.17, 0.04, 0.44]}, "conductivity_mass_in_electron_masses": {"300 K": [0.75, 0.76, 0.77, 0.85], "600 K": [0.77, 0.77, 0.78, 0.86], "900 K": [0.78, 0.79, 0.79, 0.87]}, "seebeck_mass_in_electron_masses": {"300 K": [0.75, 0.75, 0.75, 0.78], "600 K": [0.75, 0.75, 0.75, 0.78], "900 K": [0.76, 0.76, 0.76, 0.79]}, "highest_power_factor_over_relaxation_time_1e10_W_per_m_K2_s": {"300 K": 3.6, "600 K": 10, "900 K": 18}, "doping_at_that_power_factor_per_cm3": {"300 K": 6e+19, "600 K": 2e+20, "900 K": 3e+20}, "seebeck_coefficient_at_that_power_factor_microvolt_per_K": {"300 K": -129, "600 K": -131, "900 K": -134}, "gap_of_these_bands_eV": 9.14}, "structure": {"cell": {"a": 2.959, "c": 13.106}, "sites": [["Li", "3a", 0, 0, 0], ["H", "3b", 0, 0, 0.5], ["F", "6c", 0, 0, 0.4134]], "relaxed_in": "r²SCAN", "starting_structure": "a calculated one from the Materials Project"}, "ground_state": {"method": "r²SCAN", "program": "dft", "energy_above_hull_meV_per_atom": 0, "magnetic_order": "none"}, "notes_on_the_results": {"notes": ["The bands have a gap of 9.14 eV, against a gap of 9.16 eV without spin–orbit coupling.", "Within 0.3 eV of their bottom, the conduction bands have minima at Γ (one valley)."]}, "run_times": {"this_property": ["r²SCAN+SOC single point with band energies, 3 runs (4 atoms, 256 k-points): from 5 s (bands at 3 k-points) to 11 s (bands at 209 k-points) on 4 vCPUs (AMD EPYC), summing to 23 s.", "BoltzTraP2, band interpolation and Boltzmann transport (4 atoms, 6 bands, 304 irreducible k-points): 15 s on 4 vCPUs (AMD EPYC).", "BoltzTraP2, band interpolation and search for valleys (4 atoms, 6 bands, 304 irreducible k-points): 8 s on 4 vCPUs (AMD EPYC).", "Together these used 3.1 vCPU-minutes."]}}